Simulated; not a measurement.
{"step": "AlH(CH3)2F* → AlH(CH3)2* + F*", "face": "RhAl(110)", "about": "Part of a network of reactions for the thermal atomic layer deposition of RhAl on itself. The slab was cut from the crystal at rev-vdW-DF2's lattice (a = 2.990 Å), and is 6.4 Å thick, with its lowest 50% of atoms held and Al and Rh outermost. In rev-vdW-DF2 it had the lowest surface energy of 8 endings of 5 low-index faces that aren't polar, each in its smallest cell, at chemical potentials midway between those of the film's equilibria with its two neighbouring solids. In rev-vdW-DF2's tests of this slab with Cl, CO and an adatom, a finer k-mesh than the energies' moved an energy of adsorption by up to 0.04 eV (2.3%), a wider cell (where the site was the same) by 0.009 eV (0.5%), and more held layers by 0.06 eV (3.7%), where the percentages are of those energies' mean size.", "method": "Plane-wave PAW DFT in our DFT code. rev-vdW-DF2 made the structures and vibrations, from starts that learned potentials proposed, and r²SCAN+rVV10, optB88-vdW and RPBE are single points on those structures. optB88-vdW is close kin to rev-vdW-DF2, so their agreement shows little, and RPBE has no dispersion, so it binds large fragments too weakly. A star marks what is adsorbed. Each fragment is alone in its cell on a clean face, where a film that grows is crowded and rough. Energies are electronic, with no zero-point energy unless they say so. The slab is Al32Rh32, with its lowest 32 atoms held, in a cell of 1.01 nm² by 25 Å, with a dipole correction. Its k-mesh is 2×2 shifted for structures and 3×3 for energies, which are extrapolated from a Gaussian smearing of 0.2 eV. Each energy had a search for lower electronic states. rev-vdW-DF2's also tested for a magnet, and the other methods have spin only where it found one. Wavenumbers are with the slab held still, so by the reduced mass the stretch of a bond to one of its atoms is too low, by up to about half where that atom is much the lighter. Reactants and products are each at their lowest found, and apart, from runs that aren't among those timed here. For a metal complex that any cycle doses, a whole silane, H2, O2, O3 and N2O, that is only among the forms in which it lands from the gas. Atoms count as bonded within 1.22 times the sum of their covalent radii plus 0.1 Å, and hollows of different stacking aren't told apart.", "search": "The learned potential PET-MAD began 18 scans and 40 guesses with the bonds half made, and refined the lowest, which it also tried at 24 other places. Another learned potential climbed from 32 copies of the lowest tops. A second search began from a low pose of AlH(CH3)2F* that DFT had relaxed, and DFT also tried pulling that apart. DFT tried 3 of the lowest paths, and a lower one may exist. Moves between sites and conformers are taken to be faster than the step. One calculator jumped between all these structures, which is the likely cause of any warning on its trajectory's energy.", "known_errors": ["Against 15 barriers of small molecules on Ru, Rh, Ir and NiAl, derived from measurements (three are those of functionals that match molecular beams, one of them RPBE), the mean absolute error was 0.41 eV (46% of the mean size) in rev-vdW-DF2, 0.50 (55%) in r²SCAN+rVV10, 0.35 (39%) in optB88-vdW and 0.16 (18%) in RPBE. On average rev-vdW-DF2 put the 7 from the gas 0.56 eV (77%) too low, the 5 splittings on the surface 0.29 eV (31%) too low and the 3 recombinations 0.28 eV (22%) too high. In rev-vdW-DF2, 29 differences between them of over 0.2 eV (0.87 on average) were 58% off, and 86% had the right sign. So rev-vdW-DF2 missed our pass mark (0.2 eV and 25%, with differences under 50% off and 85% right in sign). RPBE met it. Trends between faces are barely tested. No measured case had a halogen, a precursor or a large ligand, or was on Mo or a silicide.", "In all 26 whole reactions that were checked against tabulated enthalpies (of metal halides, carbonyls and RuO₄), all four methods put the way from the gaseous precursor to the film too far uphill, by a mean 1.6 to 1.9 eV a molecule (47% to 57% of the mean size). Their spread doesn't show this error, and how it's shared among the steps is unknown.", "A random 162 steps were searched again on PET-MAD alone, about three times as hard and from another seed. In rev-vdW-DF2 its top was over 0.1 eV lower (about 14% of a typical barrier) in 24, and that much higher in 11. Only 10 of the lower ones were converged saddles that lead to the products, and those were at most 0.5 eV lower.", "As a test of the program alone, VASP made r²SCAN+rVV10 single points on the same structures for 1099 steps of smaller fragments without spin. Its barriers differed from our DFT code's by a mean 0.004 eV (0.6% of their mean size), and by at most 0.03."], "outcome": "The top is a saddle that was converged on DFT's forces, with a negative curvature along its mode. DFT relaxations from its two sides gave the structures before and after it. Those could stop at 0.05 eV/Å, so either may be a shelf and no true minimum.", "top_above_the_reactants_eV": {"rev-vdW-DF2": 1.12, "r²SCAN+rVV10": 1.24, "optB88-vdW": 1.03, "RPBE": 0.93, "range": "0.31 eV, 29% of their mean size (0.21 eV without RPBE)"}, "rates": {"about": "By transition-state theory, at kT/h over the highest in free energy of the top and the two sides, with no tunnelling, diffusion or count of equivalent paths. Where two fragments meet, a constant is per site, and is to be multiplied by both coverages. The adsorbate's atoms vibrate harmonically on a rigid slab, with imaginary modes and those under 50 cm⁻¹ raised to that, which understates the entropy of what is loosely bound.", "°C": [200, 300, 400], "forward": {"rev-vdW-DF2_zero_point_change_to_the_top_eV": -0.04, "rev-vdW-DF2_prefactor_over_the_top_at_300_°C_per_s": "4.3e+13", "log10_rate_constant_per_s": {"rev-vdW-DF2": [2.1, 4.1, 5.6], "r²SCAN+rVV10": [0.8, 3.1, 4.7], "optB88-vdW": [3.0, 4.9, 6.2], "RPBE": [4.1, 5.8, 7.0], "range": [3.3, 2.7, 2.3], "range_without_RPBE": [2.2, 1.8, 1.5]}}, "backward": {"rev-vdW-DF2_zero_point_change_to_the_top_eV": 0.0, "rev-vdW-DF2_prefactor_over_the_top_at_300_°C_per_s": "8.5e+11", "log10_rate_constant_per_s": {"rev-vdW-DF2": [8.9, 9.4, 9.8], "r²SCAN+rVV10": [9.4, 9.9, 10.2], "optB88-vdW": [8.7, 9.3, 9.7], "RPBE": [8.1, 8.8, 9.2], "range": [1.3, 1.1, 1.0], "range_without_RPBE": [0.7, 0.6, 0.5]}}}, "in_rev-vdW-DF2": {"apart": {"AlH(CH3)2F*": "Al to 2 Al and 2 Rh; C to 1 Rh; F to 1 Al; H to 1 Rh", "AlH(CH3)2*": "Al to 2 Al and 2 Rh; H to 1 Rh", "F*": "F to 1 Al"}, "along_the_path": {"before": {"eV_against_the_top_on_the_structures_mesh": -0.74, "parting_Al1–F10_Å": 1.85, "bonded": "Al to 1 Al and 1 Rh; F to 1 Al; H to 1 Rh"}, "top": {"eV_against_the_top_on_the_structures_mesh": 0.0, "parting_Al1–F10_Å": 2.93, "bonded": "Al to 1 Al and 2 Rh; F to 1 Al; H to 1 Rh"}, "after": {"eV_against_the_top_on_the_structures_mesh": -0.22, "parting_Al1–F10_Å": 3.19, "bonded": "Al to 2 Al and 2 Rh; C to 1 Al; F to 1 Al; H to 1 Rh"}}, "at_the_top": {"bonds_to_the_slab_Å": {"Al1–Rh(s)": [2.55, 3.09], "Al1–Al(s)": [3.04], "F10–Al(s)": [1.75], "H11–Rh(s)": [1.65]}, "own_bonds_Å": {"Al1–C2": 1.99, "Al1–C6": 1.97}, "bader_charge_e": -0.51, "bader_charges_e": {"Al1": 2.1, "C2": -0.72, "C6": -0.69, "F10": -0.87}, "work_function_eV": {"clean": 5.05, "with_it": 5.07}, "d_band_centre_of_the_bonded_atoms_when_clean_eV": -1.61, "largest_move_of_a_slab_atom_Å": 0.17, "wavenumbers_cm-1": "73i 45 57 86 98 108 132 141 156 179 219 342 461 475 552 577 588 637 661 708 1165 1172 1381 1386 1388 1396 1719 2907 2915 2975 2990 2991 3015", "structure_Å": "Al1 0.00 0.00 2.27; C2 -1.80 0.04 3.12; H3 -1.66 0.36 4.16; H4 -2.25 -0.96 3.13; H5 -2.54 0.72 2.66; C6 1.47 -0.10 3.58; H7 1.45 0.81 4.20; H8 2.47 -0.18 3.13; H9 1.33 -0.96 4.25; F10 1.62 -2.36 1.63; H11 0.54 1.80 1.37; Al(s) 1.43 -1.54 0.08; Rh(s) 0.60 0.92 -0.03; Rh(s) -1.16 -1.51 -0.16"}}, "notes_on_the_results": {"doubts": ["AlH(CH3)2F* is 0.33 eV higher in rev-vdW-DF2 in the lowest pose found with no bond past the usual limit.", "AlH(CH3)2* is 0.44 eV higher in rev-vdW-DF2 in the lowest pose found with no bond past the usual limit."]}, "run_times": ["a search for a fragment's poses with the learned potential PET-MAD (75 atoms): 486 s on 16 vCPUs (AMD EPYC).", "a search for a step's saddles with the learned potential PET-MAD, 2 runs (75 atoms): 763 to 1,890 s each on 16 vCPUs (AMD EPYC, AMD EPYC 9755).", "rev-vdW-DF2 search for a saddle and its ends in our DFT code, with the learned potential PET-MAD choosing the steps, 4 runs (75 atoms): 288 to 1,182 s each on 16 vCPUs (AMD EPYC, Intel Xeon).", "rev-vdW-DF2 relaxation of a slab in our DFT code (64 atoms): 21 s on 16 vCPUs (AMD EPYC).", "rev-vdW-DF2 single point on a slab in our DFT code, with a search for lower electronic states, 3 runs (64 to 75 atoms): 12 to 393 s each on 16 vCPUs (AMD EPYC, Intel Xeon).", "r²SCAN+rVV10 single point on a slab in our DFT code, with a search for lower electronic states, 2 runs (64 to 75 atoms): 72 to 179 s each on 16 vCPUs (AMD EPYC, Intel Xeon).", "optB88-vdW single point on a slab in our DFT code, with a search for lower electronic states, 2 runs (64 to 75 atoms): 21 to 34 s each on 16 vCPUs (AMD EPYC).", "RPBE single point on a slab in our DFT code, with a search for lower electronic states, 2 runs (64 to 75 atoms): 18 to 30 s each on 16 vCPUs (AMD EPYC).", "searches for saddles and their ends with a learned potential, and not DFT (75 atoms): 30 s on one shared H100.", "rev-vdW-DF2 force constants of an adsorbate by finite differences in our DFT code, 2 runs (75 atoms): 337 to 372 s each on 16 vCPUs (AMD EPYC)."]}